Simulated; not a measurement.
{"what": "the Hf 4f and O 1s XPS lines at a defect", "defect": "a vacancy of O", "place": "4.2 Å into the amorphous HfO₂ from interface 2, monolayer WSe₂ over amorphous HfO₂", "stack": "amorphous HfO₂ on monolayer WSe₂", "series": ["XPS lines: the O vacancy in a stack of amorphous HfO₂ on monolayer WSe₂, by its depth at interface 2, monolayer WSe₂ over amorphous HfO₂"], "model": "The clean cell has 210 atoms and is 13.2 × 11.4 Å in the plane. It repeats 6 Å of monolayer WSe₂ and 14 Å of amorphous HfO₂, with no vacuum. The periodic stack alternates unstrained monolayer WSe₂ with amorphous HfO₂, whose outermost O atoms are 12 Å apart, across van der Waals gaps. Two Se atoms have weak bonds, of 3.2 and 3.3 Å, to exposed Hf. The oxide's faces have 2.7 hydroxyl groups per nm². The oxide was melted and quenched alone, between flat walls, on the learned potential NEP89, and then annealed on the learned potential PET-MAD, while a restraint kept the film from polarising along the normal. This one was chosen from 8 that r²SCAN+rVV10 relaxed, by their energies, gaps, built-in fields and odd coordinations. r²SCAN+rVV10 aged it by keeping whichever of 126 local disturbances lowered it, and relaxed its atoms and its period. It is one model of many possible local structures.", "method": "XPS binding energies by ΔSCF in VASP 6.6.1, with plane waves to 420 eV and PAW potentials, in the screened hybrid HSE06, the meta-GGA r²SCAN and the GGA PBEsol, each self-consistent. A binding energy is the total energy with one core electron taken from one atom, less the ground state's, with the atoms held. The valence electrons relax about the hole. The hole is spherical and has no spin, and the other core electrons are frozen, so there are no multiplets, spin–orbit splittings, satellites or widths. The structures were relaxed beforehand in our DFT code's HSE06 with D3(BJ). The runs have the one k-point (¼, ¼, ¼). The electron leaves the cell, and the hole's periodic images are removed by this study's own solution of Komsa and Pasquarello's model, with the layers' calculated optical permittivities. That leaves a lone hole at its nearest interface, with the thick layer on each side going on for ever, and with any layer of under 8.5 Å between them as it is. No layer has free carriers. That model has 0.9 Å of vacuum on each side of the monolayer, which best fitted the calculated potential about holes in such stacks. The defect has the lowest form that a search found near its site, from starts that were built by rule or proposed by learned potentials. It's named as it was built, and its bonds show what it became. Only a few of the added and near atoms have a hole. Most near ones were picked for a bond to an added atom or for the largest change of their potential in our DFT code, so they aren't typical. Each charge has the spin that a search for lower electronic states found in our DFT code, and keeps it with the hole. Of the charges that stayed at the defect, those given are up to three that HSE06 has lowest as the Fermi level crosses the gap of monolayer WSe₂, with the one at its top, and the neutral one of a bare O vacancy. None under −4 was tried, and those over +4 only for some impurities and added protons. The defect's own images are removed by that model too, with static permittivities, and its cell is lined up with the clean stack at the far atoms. The PAW files are H, Hf_sv_GW, O, Se_GW and W_sv_GW. VASP's warning from BRMIX comes once, as a charged cell's run starts from neutral atoms' densities, and is harmless there. Where mixing didn't settle, a run went on by direct minimisation, and any error from FEXCP is that first try's.", "known_errors": "Against measurements, this study's HSE06 values (r²SCAN's at metals) were off on average by 0.32 eV (28.4%) in 55 shifts of atoms at interfaces or defects (with the right sign in 50 of the 51 of 0.3 eV or more), 0.33 eV (12.1%) in 16 shifts between layers (with the right sign in 16 of the 16 of 0.3 eV or more) and 0.42 eV (42% of a typical shift of 1 eV) in 38 lines counted from another element's or from a metal's Fermi level. Our marks are 25% with nine right signs in ten for each of the first two groups, and 0.5 eV for the third. By those, the first misses. Without GeO₂'s values, whose miss led us to change Ge's PAW file, the first group was 0.29 eV (26.6%) off, and the first misses. 49 more measured values have no calculated one. A measured peak's assignment to a bonding is itself often inferred, and some were measured on another shell, as Ga's and Ge's 3d. Of the shifts in the first two groups, O's 12 were 0.50 eV (32.1%) off. As a test of the frozen core, HSE06's shifts between gas molecules were set against all-electron ΔSCF in PySCF: Hf 4f was, on average over 3 shifts, 0.29 eV (21%) too large; O 1s was, on average over 15 shifts, 0.02 eV (1%) off. In r²SCAN, a cell of twice the area moved six shifts in three clean stacks by up to 0.04 eV (4% of a shift of 1 eV), and a 4 × 4 mesh of k-points by up to 0.01. A shift between two layers includes this model's interface dipole. Its error can only be judged from the band offsets, which have the functional's own error too. Over this study's defects the size checks average 0.02, 0.03 and 0.07 eV at charges 0, ±1 and ±2 (about 9, 3 and 6% of the initial-state changes), though far-reaching forms have none. At ±3 and ±4, where few have one, the correction for the defect's images averages 0.4 eV (25%). No higher charge has one, so those are the least sure. ", "notes": ["With the defect in charge +2, O190 lies 2.2 Å from its own site in the clean stack."], "conventions": "A shift is positive where the binding energy is higher, and counts from a layer's mean line in the clean stack: Hf 4f and O 1s from that of the amorphous HfO₂. A mean line is that of the layer's regular inner atoms, with their mean initial state and the mean screening of up to three of them. A shift's initial-state part is that of the core's Kohn–Sham level in the ground state, and its final-state part is the rest, which comes from how the hole is screened. Each binding energy is calculated as a difference from the same line in a gas, and put on an absolute scale by the measured O 1s at 539.9 eV in H₂O (as given in Huang, J. Chem. Theory Comput., 20, 7990, 2024). A shift uses no measured value. The valence edge of monolayer WSe₂ is the lone sheet's, at the layer's middle in the clean stack, in each functional's own bands, and a crystal's includes spin–orbit coupling. Its distance from this cell's last filled level is our DFT code's, with r²SCAN's for PBEsol. A measurement from the Fermi level is higher by that level's height over the edge. An IAO charge is an atom's charge in our DFT code's intrinsic atomic orbitals, in HSE06, without the hole. Atoms keep their numbers in the clean stack. A depth counts from the plane that divides two layers, which an interface's own atoms can lie on either side of. Interface 1 is monolayer WSe₂ under amorphous HfO₂. Interface 2 is monolayer WSe₂ over amorphous HfO₂. Added atoms follow the last. A change is an atom's binding energy with the defect, less its own in the clean stack. Places in Å count from the defect's centre, with z across the layers. In the model of the images the defect is three Gaussian charges of either sign, at that centre and 4 Å above and below it, which add up to its own and are fitted to the far atoms' levels.", "mean_lines_of_the_clean_stack": [{"line": "Hf 4f", "layer": "amorphous HfO₂", "inner_atoms": 29, "of_which_a_hole_counts_in_the_mean": 3, "shift_eV": "the zero", "Hf 4f binding energy from the valence edge of monolayer WSe₂, less that of gaseous HfF₄ from the vacuum, eV": {"HSE06": -9.31, "r²SCAN": -9.08, "PBEsol": -8.93}, "standard_deviation_of_their_initial_state_shifts_in_PBEsol_eV": 0.28, "slope_of_the_layer's_initial_state_shifts_along_z_in_PBEsol_eV_per_nm": -0.06, "part of the line that is screening by the other layers, in the continuum model, eV": 0.0}, {"line": "O 1s", "layer": "amorphous HfO₂", "inner_atoms": 68, "of_which_a_hole_counts_in_the_mean": 3, "shift_eV": "the zero", "O 1s binding energy from the valence edge of monolayer WSe₂, eV": {"HSE06": 529.74, "r²SCAN": 529.91, "PBEsol": 530.18}, "standard_deviation_of_their_initial_state_shifts_in_PBEsol_eV": 0.26, "slope_of_the_layer's_initial_state_shifts_along_z_in_PBEsol_eV_per_nm": -0.06, "part of the line that is screening by the other layers, in the continuum model, eV": 0.0}], "the_same_atoms_in_the_clean_stack": [{"atom": "Hf65", "place": "2.3 Å into the amorphous HfO₂ from interface 2", "bonds_angstrom": {"O190": 1.933, "O144": 2.036, "O187": 2.095, "O125": 2.132, "O177": 2.145, "O183": 2.543, "O178": 2.585}, "iao_charge": 1.55, "Hf 4f shift, eV": {"HSE06": -0.32, "r²SCAN": -0.31, "PBEsol": -0.29}, "parts_of_PBEsol's_shift_eV": {"initial_state": -0.28, "final_state": -0.01}}, {"atom": "O190", "place": "1.2 Å into the amorphous HfO₂ from interface 2", "bonds_angstrom": {"Hf65": 1.933, "Hf67": 1.978}, "bond_angles_degrees": [111], "iao_charge": -0.75, "O 1s shift, eV": {"HSE06": -1.26, "r²SCAN": -1.21, "PBEsol": -1.15}, "parts_of_PBEsol's_shift_eV": {"initial_state": -1.04, "final_state": -0.11}}, {"atom": "O177", "place": "3.0 Å into the amorphous HfO₂ from interface 2", "bonds_angstrom": {"Hf54": 2.074, "Hf65": 2.145, "Hf92": 2.272, "Hf66": 2.547}, "iao_charge": -0.81, "O 1s shift, eV": {"HSE06": -0.45, "r²SCAN": -0.45, "PBEsol": -0.4}, "parts_of_PBEsol's_shift_eV": {"initial_state": -0.35, "final_state": -0.05}}, {"atom": "O103", "place": "6.6 Å into the amorphous HfO₂ from interface 2", "bonds_angstrom": {"Hf71": 2.059, "Hf79": 2.179, "Hf69": 2.279, "Hf66": 2.38}, "iao_charge": -0.78, "O 1s shift, eV": {"HSE06": -0.02, "r²SCAN": -0.04, "PBEsol": -0.02}, "parts_of_PBEsol's_shift_eV": {"initial_state": -0.03, "final_state": 0.01}}], "with_the_defect": [{"charge": "+2", "net_spin_moment_mu_B": 0, "Fermi levels at which our DFT code's HSE06 has it lowest of the charges that stayed at the defect, in eV over the valence edge of monolayer WSe₂ where that layer comes nearest, in a gap of 1.75 eV": [0.0, 1.72], "place": "4.2 Å into the amorphous HfO₂ from interface 2", "new_bonds_angstrom": {"Hf65–O114": 2.16, "Hf69–O190": 2.2}, "broken_bonds_angstrom": {"Hf65–O178": 3.88, "Hf65–O183": 3.24, "Hf83–O114": 3.85, "Hf92–O177": 3.06}, "atoms_with_a_hole": [{"atom": "Hf65", "which": "2.2 Å from the defect's centre", "place": "2.1 Å into the amorphous HfO₂ from interface 2", "bonds_angstrom": {"O177": 1.955, "O125": 1.99, "O190": 1.997, "O187": 2.048, "O114": 2.158}, "iao_charge": 1.54, "Hf 4f shift, eV": {"HSE06": 0.45, "r²SCAN": 0.41, "PBEsol": 0.39}, "parts_of_PBEsol's_shift_eV": {"initial_state": 0.42, "final_state": -0.03}, "change_eV": {"HSE06": 0.77, "r²SCAN": 0.72, "PBEsol": 0.69}, "parts_of_PBEsol's_change_eV": {"initial_state": 0.7, "final_state": -0.01}}, {"atom": "O190", "which": "1.1 Å from the defect's centre", "place": "3.4 Å into the amorphous HfO₂ from interface 2", "bonds_angstrom": {"Hf65": 1.997, "Hf67": 2.126, "Hf69": 2.202}, "bond_angles_degrees": [94, 125, 130], "iao_charge": -0.77, "O 1s shift, eV": {"HSE06": 0.38, "r²SCAN": 0.37, "PBEsol": 0.37}, "parts_of_PBEsol's_shift_eV": {"initial_state": 0.38, "final_state": -0.01}, "change_eV": {"HSE06": 1.64, "r²SCAN": 1.58, "PBEsol": 1.52}, "parts_of_PBEsol's_change_eV": {"initial_state": 1.41, "final_state": 0.11}}, {"atom": "O177", "which": "1.9 Å from the defect's centre", "place": "3.8 Å into the amorphous HfO₂ from interface 2", "bonds_angstrom": {"Hf65": 1.955, "Hf66": 2.037, "Hf54": 2.24}, "bond_angles_degrees": [107, 112, 127], "iao_charge": -0.72, "O 1s shift, eV": {"HSE06": 0.55, "r²SCAN": 0.53, "PBEsol": 0.51}, "parts_of_PBEsol's_shift_eV": {"initial_state": 0.52, "final_state": -0.01}, "change_eV": {"HSE06": 1.0, "r²SCAN": 0.98, "PBEsol": 0.91}, "parts_of_PBEsol's_change_eV": {"initial_state": 0.88, "final_state": 0.03}}, {"atom": "O103", "which": "2.1 Å from the defect's centre", "place": "6.3 Å into the amorphous HfO₂ from interface 2", "bonds_angstrom": {"Hf66": 2.131, "Hf69": 2.265, "Hf71": 2.274, "Hf79": 2.351}, "iao_charge": -0.81, "O 1s shift, eV": {"HSE06": 0.63, "r²SCAN": 0.61, "PBEsol": 0.58}, "parts_of_PBEsol's_shift_eV": {"initial_state": 0.65, "final_state": -0.07}, "change_eV": {"HSE06": 0.65, "r²SCAN": 0.65, "PBEsol": 0.6}, "parts_of_PBEsol's_change_eV": {"initial_state": 0.69, "final_state": -0.09}}], "near_atoms_angstrom": {"O190": [0.59, -0.5, 0.81], "O177": [-0.77, 1.69, 0.37], "Hf69": [-0.45, -1.82, -0.62], "O103": [-0.38, -0.11, -2.1], "Hf65": [-0.13, 0.89, 2.04], "Hf66": [0.23, 1.81, -1.4], "O105": [-2.15, -1.22, 0.6], "O183": [1.89, 2.14, -0.17], "O202": [1.24, -2.11, -1.68], "O137": [-0.25, -2.67, 1.34], "Hf67": [2.04, -1.96, 1.35], "O178": [3.1, -0.4, 0.33], "O199": [1.9, 1.18, -2.44], "O125": [-1.36, -0.3, 3.04], "O200": [-2.14, -2.07, -1.73], "O187": [1.44, 2.11, 2.55], "Hf60": [-3.51, -0.72, -0.81]}, "PBEsol's initial-state changes of the near atoms' lines, with no hole, eV": {"O190 1s": 1.41, "O177 1s": 0.88, "Hf69 4f": 0.71, "O103 1s": 0.69, "Hf65 4f": 0.7, "Hf66 4f": -0.09, "O105 1s": 0.41, "O183 1s": 0.23, "O202 1s": 0.48, "O137 1s": 0.63, "Hf67 4f": 0.82, "O178 1s": -0.01, "O199 1s": 0.15, "O125 1s": 0.68, "O200 1s": 0.45, "O187 1s": 0.86, "Hf60 4f": 0.28}}, {"charge": "0", "net_spin_moment_mu_B": 0, "Fermi levels at which our DFT code's HSE06 has it lowest of the charges that stayed at the defect, in eV over the valence edge of monolayer WSe₂ where that layer comes nearest, in a gap of 1.75 eV": [1.72, 1.75], "place": "4.2 Å into the amorphous HfO₂ from interface 2", "atoms_with_a_hole": [{"atom": "Hf65", "which": "1.9 Å from the defect's centre", "place": "2.4 Å into the amorphous HfO₂ from interface 2", "bonds_angstrom": {"O190": 1.938, "O187": 2.108, "O177": 2.138, "O125": 2.142, "O183": 2.387, "O178": 2.549}, "iao_charge": 1.32, "Hf 4f shift, eV": {"HSE06": -0.86, "r²SCAN": -0.84, "PBEsol": -0.71}, "parts_of_PBEsol's_shift_eV": {"initial_state": -0.32, "final_state": -0.39}, "change_eV": {"HSE06": -0.54, "r²SCAN": -0.53, "PBEsol": -0.42}, "parts_of_PBEsol's_change_eV": {"initial_state": -0.04, "final_state": -0.38}}, {"atom": "O190", "which": "3.3 Å from the defect's centre", "place": "1.3 Å into the amorphous HfO₂ from interface 2", "bonds_angstrom": {"Hf65": 1.938, "Hf67": 1.967}, "bond_angles_degrees": [110], "iao_charge": -0.75, "O 1s shift, eV": {"HSE06": -1.39, "r²SCAN": -1.34, "PBEsol": -1.27}, "parts_of_PBEsol's_shift_eV": {"initial_state": -1.1, "final_state": -0.17}, "change_eV": {"HSE06": -0.13, "r²SCAN": -0.13, "PBEsol": -0.12}, "parts_of_PBEsol's_change_eV": {"initial_state": -0.07, "final_state": -0.05}}, {"atom": "O177", "which": "2.5 Å from the defect's centre", "place": "3.1 Å into the amorphous HfO₂ from interface 2", "bonds_angstrom": {"Hf54": 2.101, "Hf65": 2.138, "Hf92": 2.353, "Hf66": 2.401}, "iao_charge": -0.8, "O 1s shift, eV": {"HSE06": -0.41, "r²SCAN": -0.4, "PBEsol": -0.34}, "parts_of_PBEsol's_shift_eV": {"initial_state": -0.21, "final_state": -0.13}, "change_eV": {"HSE06": 0.04, "r²SCAN": 0.04, "PBEsol": 0.06}, "parts_of_PBEsol's_change_eV": {"initial_state": 0.15, "final_state": -0.09}}, {"atom": "O103", "which": "2.4 Å from the defect's centre", "place": "6.5 Å into the amorphous HfO₂ from interface 2", "bonds_angstrom": {"Hf71": 2.123, "Hf69": 2.193, "Hf66": 2.219, "Hf79": 2.26}, "iao_charge": -0.77, "O 1s shift, eV": {"HSE06": 0.21, "r²SCAN": 0.2, "PBEsol": 0.22}, "parts_of_PBEsol's_shift_eV": {"initial_state": 0.28, "final_state": -0.06}, "change_eV": {"HSE06": 0.23, "r²SCAN": 0.24, "PBEsol": 0.24}, "parts_of_PBEsol's_change_eV": {"initial_state": 0.32, "final_state": -0.08}}], "near_atoms_angstrom": {"Hf65": [0.59, 0.54, 1.76], "Hf69": [-0.42, -1.74, -0.74], "Hf66": [0.05, 1.64, -1.17], "O103": [-0.46, -0.2, -2.3], "O177": [-0.62, 2.17, 1.08], "O183": [1.71, 1.86, 0.12], "O105": [-2.19, -1.37, 0.48], "O137": [-0.04, -2.5, 1.17], "O178": [2.78, -0.37, 0.84], "O125": [-1.3, 0.03, 2.64], "O202": [1.21, -2.13, -1.8], "O199": [1.75, 1.17, -2.26], "O190": [1.12, -0.91, 2.93], "O200": [-2.17, -2.07, -1.84], "Hf62": [3.36, 1.02, -0.87], "Hf59": [-1.99, -1.91, 2.35], "Hf79": [1.52, -0.68, -3.28]}, "PBEsol's initial-state changes of the near atoms' lines, with no hole, eV": {"Hf65 4f": -0.04, "Hf69 4f": -0.04, "Hf66 4f": -0.3, "O103 1s": 0.32, "O177 1s": 0.15, "O183 1s": 0.14, "O105 1s": 0.07, "O137 1s": 0.1, "O178 1s": 0.02, "O125 1s": -0.06, "O202 1s": 0.08, "O199 1s": -0.03, "O190 1s": -0.07, "O200 1s": -0.03, "Hf62 4f": 0.01, "Hf59 4f": 0.02, "Hf79 4f": 0.07}}], "agreement_of_the_functionals_on_the_changes": {"margin": 0.1, "all methods": {"on_each_atom's_sign": {"agree": 7, "disagree": 0, "too_close_to_tell": 1}, "on_each_pair's_order": {"agree": 27, "disagree": 0, "too_close_to_tell": 1}}, "r²SCAN against HSE06": {"on_each_atom's_sign": {"agree": 7, "disagree": 0, "too_close_to_tell": 1}, "on_each_pair's_order": {"agree": 27, "disagree": 0, "too_close_to_tell": 1}, "mean_difference": -0.0137, "mean_absolute_difference_as_percent_of_the_mean_size": 3.0, "mean_absolute_difference_in_changes_between_atoms_as_percent_of_their_mean_size": 3.6}, "PBEsol against HSE06": {"on_each_atom's_sign": {"agree": 7, "disagree": 0, "too_close_to_tell": 1}, "on_each_pair's_order": {"agree": 27, "disagree": 0, "too_close_to_tell": 1}, "mean_difference": -0.0225, "mean_absolute_difference_as_percent_of_the_mean_size": 10.0, "mean_absolute_difference_in_changes_between_atoms_as_percent_of_their_mean_size": 10.9}}, "median minutes for one hole on 32 CPUs, with each functional starting from the last one's orbitals": {"PBEsol": 5.0, "r²SCAN": 6.3, "HSE06": 37.1}, "run_times": ["single points of the ground state in VASP, in PBEsol, then r²SCAN, then HSE06, 3 runs (209 to 210 atoms): 2,404 to 3,666 s each on 32 vCPUs (AMD EPYC, Intel Xeon).", "single points with a core hole in VASP, in PBEsol, then r²SCAN, then HSE06, 18 runs (209 to 210 atoms): 1,940 to 4,857 s each on 32 vCPUs (AMD EPYC, Intel Xeon)."]}